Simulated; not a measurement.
{"formula": "W8Cr", "space_group": "I4/mmm", "property": "orbital make-up of the electronic states", "method": {"name": "r²SCAN, with Löwdin's projections of the states", "program": "our DFT code", "known_error": "In our tests on 61 crystals, our DFT code and VASP agreed within 0.05 eV on a centre and 1 point on a share nine times in ten, but another choice of orbitals often changes a share by 10 to 60% of itself, and typically moves a centre by 0.1 eV, or by 0.3 for an early metal's d and 0.7 for a metal's p."}, "notes": ["Our DFT code projects the states on free atoms' orbitals, made orthogonal by Löwdin's method, and our own script averages over energy, so counts and shares are approximate.", "A shell's centre is the mean energy of the middle 80% of its filled states, over all its element's atoms, and its marks are the means around their 10% and 90% points. Its count includes its share of the bonds, so a formally empty shell has one too.", "Energies are from the Fermi level, and states are counted down to −17 eV. A shell may have gaps between its marks, so its centre is a mean and needn't be a level. Weight in a distant band can pull a mark far out, and the centre too.", "Densities of states are of both spins, and are converged to about 5%, except beside narrow peaks and in dips. Those at the Fermi level are averaged over about 0.1 eV, so beside a steep edge they take in its tail.", "The rest of the states lies in shells that aren't named, such as most elements' outer s, or in no orbital, as between the atoms. Most metals' empty p shells aren't projected on, so their neighbours' counts and shares take in part of that weight.", "These states are calculated without spin–orbit coupling, which would split W 5d.", "The remaining notes are on the crystal's structure and ground state.", "r²SCAN puts the magnetic metals Cr, Fe and Co too low in energy beside many of their compounds, so one that has been made can seem unstable, most of all where that element is among its competing phases."], "values": {"filled_shells": {"W 5d": {"electrons_per_atom": 4.9, "centre_eV": -3.24, "lower_mark_eV": -5.5, "upper_mark_eV": -1.3}, "Cr 3d": {"electrons_per_atom": 5.1, "centre_eV": -2.29, "lower_mark_eV": -4.4, "upper_mark_eV": -0.9}}, "states_at_the_fermi_level_per_eV_per_atom": 0.39, "mean_states_per_eV_per_atom_in_ranges_from_the_fermi_level": {"−1.5 to 0 eV": 0.5, "−0.3 to 0 eV": 0.39, "0 to 0.3 eV": 0.5, "0 to 1.5 eV": 0.86}, "shares_at_the_fermi_level_percent": {"W 5d": 69, "Cr 3d": 17, "the rest": 13}, "states_at_the_fermi_level_per_eV_per_atom_of_its_element": {"W 5d": 0.31, "Cr 3d": 0.6}}, "structure": {"cell": {"a": 9.414, "c": 3.143}, "sites": [["W", "8h", 0.3361, 0.3361, 0], ["W", "8i", 0.3315, 0, 0], ["Cr", "2a", 0, 0, 0]], "relaxed_in": "r²SCAN", "starting_structure": "a calculated one from the Alexandria database"}, "ground_state": {"method": "r²SCAN", "program": "our DFT code", "energy_above_hull_meV_per_atom": 69, "magnetic_order": "none"}, "notes_on_the_results": {"notes": ["Within 1.5 eV of the Fermi level the density of states, per eV and atom and averaged over about 0.1 eV, is highest (1.27) at +1.30 eV. Within 1.5 eV of the Fermi level it is lowest (0.35) at −0.75 eV."]}, "run_times": {"this_property": ["Our DFT code, r²SCAN single point with density of states (9 atoms, 12×12×12 k-mesh, 22×22×22 k-mesh for the density of states): 43 s on 16 vCPUs (AMD EPYC)."]}}